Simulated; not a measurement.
{"formula": "Mg2SiS4", "space_group": "Pnma", "property": "point defect", "of": {"defect": "P on Si's site"}, "method": {"name": "HSE06 supercell at one k-point, with the atoms held where r²SCAN left them after a search in PBEsol, and corrected for its size", "program": "VASP 6.6.1, with our DFT code for the band gap and the permittivities, and pydefect 0.10.1 for the correction", "known_error": "Twenty donors' levels were 0.13 eV from measured ones on average, but the eight deeper than 0.1 eV were 0.3 off and the worst 1.2."}, "notes": ["Charges from +1 to −3 were calculated, in a supercell of 56 atoms whose images lie 9.5 Å apart. There, at one mean-value k-point, away from Γ, VASP relaxed 18 defect structures with PBEsol, and then, with r²SCAN, the best at each charge that the defect held. A relaxation stops, often at its first step in the second functional, once it is predicted to gain under 4 meV more in the first or 8 meV in the second, and that gain is counted. One that runs out of steps may have up to 50 meV left. The size correction (after Kumagai and Oba) uses a static permittivity of 8.5 to 9.5 by axis.", "Only the nearest neighbours are listed, so longer bonds may be left out.", "The remaining notes are on the crystal's structure and ground state.", "The gap in r²SCAN is typically 20 to 30% too narrow, by our tests."], "caution": "Some of these results are doubtful; see the notes after them.", "structure": {"cell": {"a": 12.722, "b": 7.434, "c": 5.926}, "sites": [["Mg", "4a", 0, 0, 0], ["Mg", "4c", 0.2312, 0.25, 0.4927], ["Si", "4c", 0.4105, 0.25, 0.9059], ["S", "4c", 0.065, 0.25, 0.739], ["S", "4c", 0.4078, 0.25, 0.2611], ["S", "8d", 0.1661, 0.5242, 0.2533]], "relaxed_in": "r²SCAN", "starting_structure": "a calculated one from the Materials Project"}, "values": {"host_band_gap_eV": 4.03, "stable_charges": [1, -1, -3], "transition_levels": [{"charges": "+1/-1", "above_valence_band_eV": 2.59, "below_conduction_band_eV": 1.44}, {"charges": "-1/-3", "above_valence_band_eV": 3.7, "below_conduction_band_eV": 0.33}]}, "ground_state": {"method": "r²SCAN", "program": "our DFT code", "energy_above_hull_meV_per_atom": 0, "magnetic_order": "none"}, "notes_on_the_results": {"notes": ["VASP then ran HSE06 on five of the defect's structures and on the perfect cell, with the atoms held. Those are the states that were stable in r²SCAN or might become so, and the hybrid hasn't tested any other charge. The valence-band top is the perfect cell's highest level, moved by r²SCAN's step from its k-point to the true top, and the gap of 4.0 eV is HSE06's by our DFT code.", "As the Fermi level rises through the gap, the defect's charge goes from +1 to −1, then −3. (+1/−1) lies 2.59 eV above the valence-band top and 1.44 eV below the conduction-band bottom. It takes more than one electron at once (negative U), and there the charge 0 lies 0.43 eV higher. (−1/−3) lies 3.70 eV above the valence-band top and 0.33 eV below the conduction-band bottom. It takes more than one electron at once (negative U), and there the charge −2 lies 0.24 eV higher.", "Counting from the valence-band top, the study from r²SCAN's energies, in the same gap, has (+1/−1) at 2.60 eV; (−1/−3) at 3.70 eV.", "At a charge of +1, it has 4 S at 2.02 to 2.07 Å, where Si had 4 S at 2.11 to 2.14 Å. At a charge of −1, it has 3 S at 2.12 Å, where Si had 4 S at 2.11 to 2.14 Å (of which 1 S is now 3.76 Å away), and lies 1.4 Å off the site. At a charge of −3, it has 3 S at 2.23 to 2.58 Å and 1 Si at 2.30 Å, where Si had 4 S at 2.11 to 2.14 Å (of which 1 S is now 3.19 Å away), and lies 0.9 Å off the site, and one Si atom has moved 1.4 Å towards the defect's site.", "HSE06 often makes so wide a gap too narrow, by a few tenths of an eV or, in the widest, by over 2 eV, so levels may lie further from one edge or both than is given, and one just inside the true gap may be missed."]}, "run_times": {"this_property": ["Our DFT code, r²SCAN single point (28 atoms, 16 k-points): 14 s on 4 vCPUs (AMD EPYC).", "Our DFT code, HSE06 single point (28 atoms, 18 k-points): 57 s on 32 vCPUs (AMD EPYC).", "Our DFT code, r²SCAN single point with band energies (28 atoms, 40 k-points, bands at 4 k-points): 11 s on 16 vCPUs (AMD EPYC).", "Our DFT code, r²SCAN DFPT Γ-point phonons, permittivity and Born charges with their ground state (28 atoms, 16 k-points, further k-points of its own for the field's response): 87 s on 16 vCPUs (AMD EPYC).", "pydefect, finite-size charge corrections, 23 runs: 2 to 3 s each on 4 vCPUs, summing to 51 s.", "Its runs, timed or not, include those on the perfect crystal, and the semilocal search for the defect's structures."]}}